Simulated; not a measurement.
{"formula": "CaCuSb", "space_group": "P6_3/mmc", "property": "point defect", "of": {"defect": "C on Sb's site"}, "method": {"name": "r²SCAN supercell at one k-point, searched from several starting structures in PBEsol, corrected for its size, and set against HSE06's band edges", "program": "VASP 6.6.1, with our DFT code for the band edges and the permittivity, and pydefect 0.10.1 for the correction", "known_error": "Twenty-four acceptors' levels were 0.26 eV from measured ones on average, and mostly too deep; formation energies were 0.5 eV off for Schottky and Frenkel pairs, nearly all in halides, and a like calculation of neutral oxygen vacancies was 0.8 eV off; those tests had no host whose gap r²SCAN closes."}, "notes": ["Charges from +1 to −1 were calculated, in a supercell of 48 atoms whose images lie 11.3 Å apart. There, at one mean-value k-point, away from Γ, VASP relaxed six defect structures with PBEsol, and then, with r²SCAN, the best at each charge that the defect held. A relaxation stops, often at its first step in the second functional, once it is predicted to gain under 4 meV more in the first or 8 meV in the second, and that gain is counted. One that runs out of steps may have up to 50 meV left. The size correction (after Kumagai and Oba) uses a static permittivity of 18 to 24 by axis, from our DFT code's perturbation theory with r²SCAN. That functional gives this crystal next to no gap, so the permittivity is a rough one, from a coarse k-mesh that avoids the points of high symmetry, and with the response to a field in HSE06."], "caution": "Some of these results are doubtful; see the notes after them.", "values": {"host_band_gap_eV": 0.29, "stable_charges": [0, -1], "transition_levels": [{"charges": "0/-1", "above_valence_band_eV": 0.01, "below_conduction_band_eV": 0.29, "kind": "shallow acceptor"}], "formation_energy_with_fermi_level_at_valence_band_top_eV": {"0": 2.75, "-1": 2.75}, "formation_energy_with_fermi_level_in_mid_gap_eV": 2.61, "growth_for_these_energies": {"favours_the_defect": "most", "chemical_potentials_from_elements_at_0_K_eV": {"C": 0.0, "Sb": -0.98}, "in_equilibrium_with": ["elemental C", "elemental Cu", "solid Ca₁₆Sb₁₁ from Alexandria"]}}, "structure": {"cell": {"a": 4.432, "c": 8.241}, "sites": [["Ca", "2a", 0, 0, 0], ["Cu", "2c", "1/3", "2/3", 0.25], ["Sb", "2d", "1/3", "2/3", 0.75]], "relaxed_in": "r²SCAN", "starting_structure": "a measured one from the Crystallography Open Database"}, "ground_state": {"method": "r²SCAN", "program": "our DFT code", "energy_above_hull_meV_per_atom": 0, "magnetic_order": "none"}, "notes_on_the_results": {"notes": ["Aligned by the mean electrostatic potential, HSE06's valence-band top lies 0.22 eV below r²SCAN's, and its conduction-band bottom 0.09 eV above r²SCAN's, whose bands overlap by 0.01 eV with the supercell's settings. Since its bands meet or nearly do, r²SCAN's edges needn't be the same states as HSE06's, so whatever rests on them is rough. Spin–orbit coupling is left out, and may narrow that gap by up to a few tenths of an eV. Unless it is said below, a deep level stays put while those edges move, so its depth changes by that edge's shift.", "The level (0/−1) is shallow: no deeper state of its hole was found by a search that began in PBEsol, and a hydrogen-like model with a calculated band mass of 0.17 free-electron masses binds it by under 0.01 eV.", "At a charge of −1, it has 3 Cu at 1.95 Å and 6 Ca at 3.10 to 3.21 Å, where Sb had 3 Cu at 2.56 Å and 6 Ca at 3.29 Å.", "With so narrow a gap in r²SCAN the bands are far from parabolic, so the band mass is rough, and so is a shallow level's depth. Only the nearest neighbours are listed, so longer bonds may be left out.", "The remaining notes are on the crystal's structure and ground state.", "The ground state's bands, in r²SCAN, touch or overlap only slightly, and that functional can close a real gap.", "Spin–orbit coupling takes the ground state's density of states at the Fermi level from 0.02 to 0.06 per eV per atom."]}, "run_times": {"this_property": ["Our DFT code, r²SCAN single point (6 atoms, 75 k-points): 5 s on 4 vCPUs (AMD EPYC).", "Our DFT code, HSE06 single point with band energies (6 atoms, 144 k-points, bands at 1 k-point): 30 s on 16 vCPUs (AMD EPYC).", "Our DFT code, r²SCAN single point with band energies (6 atoms, 196 k-points, bands at 4 k-points): 7 s on 4 vCPUs (AMD EPYC).", "Our DFT code, r²SCAN DFPT permittivity and Born charges with their ground state, stopped by an error (6 atoms, 75 k-points): 73 s on 16 vCPUs (AMD EPYC).", "Our DFT code, HSE06 DFPT permittivity and Born charges with their ground state (6 atoms, 75 k-points): 12 min on 16 vCPUs (AMD EPYC).", "Our DFT code, r²SCAN DFPT Γ-point phonons with their ground state (6 atoms, 75 k-points): 8.6 min on 4 vCPUs (AMD EPYC).", "pydefect, finite-size charge corrections, 5 runs: 2 to 3 s each on 4 vCPUs (AMD EPYC), summing to 11 s.", "Its runs, timed or not, include those on the perfect crystal, and any on an element, but not those behind its hull of competing phases."]}}